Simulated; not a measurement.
{"formula": "Hf4Co3Ru", "space_group": "I4/mmm", "property": "optical response and colour of a metal", "method": {"name": "r²SCAN", "program": "dft", "known_error": "In our tests on 21 metals, its reflectance near 633 nm missed the measured one by 4 percentage points in the median, but by 19 to 28 in copper, TiN and AuAl₂, and in an earlier test by 38 in VN."}, "notes": ["The spectrum is that of independent particles, without local fields or spin–orbit coupling. The free electrons' damping isn't calculated, but taken as 0.1 eV. The transitions between bands are smeared by 0.1 eV, and their lifetimes, which would smooth peaks and dips, are left out.", "A reflectance is a flat surface's at normal incidence, and the colour is that of its mirror reflection in daylight. They and ε are means over polarisations. The film is free-standing and has that mean ε, and the sunlight is AM1.5G. The sphere is far smaller than the wavelength, and a value for a range is a mean over photon energy. The dip is the lowest clear local minimum from 390 to 750 nm, and its place is only rough.", "These are the figures of the magnetic order that is given, and can change much with that order. The plasma energy and colour can be far off if the moments are false.", "The lowest plasmon is taken as the first energy at which ε₁ rises through zero with an ε₂ under 2, or under 5 if that zero is sharp. The strongest peak of energy loss can lie far higher. Over 8 eV ε₁ often grazes zero, so the plasmon can be many eV wide, and another zero could have counted. Its energy hasn't been tested against measurement.", "The remaining notes are on the crystal's structure and ground state.", "r²SCAN puts the magnetic metals Cr, Fe and Co too low in energy beside many of their compounds, so one that has been made can seem unstable, most of all where that element is among its competing phases.", "r²SCAN can give a metal moments that are too large, or that the real one lacks, and can choose the wrong order."], "values": {"unscreened_plasma_energy_of_free_electrons_eV": 3.94, "least_unscreened_plasma_energy_over_polarisations_eV": 3.71, "polarisation_of_plasmon_and_onset": "none, as they are those of the mean ε", "lowest_plasmon_eV": 16.3, "interband_onset_eV": null, "reflectance_percent": {"450 nm": 50, "550 nm": 46, "633 nm": 42, "650 nm": 42}, "permittivity_at_633_nm": {"ε1": 10, "ε2": 14}, "dip_in_reflectance": {"wavelength_nm": 650, "reflectance_percent": 42}, "interband_ε2": {"0.5 eV": 49, "0.75 eV": 22, "1 eV": 14, "1.25 eV": 14, "1.5 eV": 14, "2 eV": 14, "3 eV": 19, "5 eV": 12}, "colour_CIELAB": {"L*": 73, "a*": -1, "b*": -4, "C*": 5}, "sunlight_absorbed_by_an_opaque_piece_percent": 50, "daylight_through_a_10_nm_film_percent": 25, "width_of_hyperbolic_range_eV": 0.0, "absorption_of_a_small_sphere_in_water_um2_per_um3": {"400 to 700 nm": 9.8, "700 to 1350 nm": 7.3}, "mean_interband_ε2_from_800_to_2500_nm": 19}, "structure": {"cell": {"a": 4.508, "c": 12.757}, "sites": [["Hf", "8g", 0, 0.5, 0.1262], ["Co", "2a", 0, 0, 0], ["Co", "4e", 0, 0, 0.2491], ["Ru", "2b", 0, 0, 0.5]], "relaxed_in": "r²SCAN", "starting_structure": "a calculated one from the Alexandria database"}, "ground_state": {"method": "r²SCAN", "program": "dft", "energy_above_hull_meV_per_atom": 21, "magnetic_order": "ferromagnetic"}, "notes_on_the_results": {"notes": ["The free electrons' plasma energy is 3.94 eV (4.0 across c and 3.7 along c). The mean ε₁ first rises through zero at 1.13 eV, but with an ε₂ of 14 that is too damped to count as a plasmon. The lowest zero that is sharp, or has little loss, is the plasmon at 16.30 eV.", "Up to 8 eV, the mean ε₂ of the transitions between bands has a local peak of 21 at 2.8 eV. It is already over 1 at 0.3 eV, the lowest energy that is looked at, so no onset is given. A clear window, in which it stays under 1 just above the plasmon, is looked for only where the plasmon lies under 5 eV.", "The absorption of a small sphere of it in water has no strong, clear peak between 0.5 and 5 eV, but rises to 44 μm² per μm³ by 5 eV. The sphere's plasmon needs ε₁ near −3.5 and a small ε₂.", "From 4.38 eV to 4.54 eV, ε₁ is negative for one polarisation and positive for another. But to count as hyperbolic it has to be larger in size than ε₂ in both, and no such range is 0.05 eV wide. Within that stretch it comes nearest at 4.48 eV, where ε is −0.80 + 15i across c and 0.90 + 16i along c."]}, "run_times": {"this_property": ["r²SCAN single point with independent-particle optics (8 atoms, 800 k-points, 400-point k-mesh for the optics, 170 bands, k·p interpolation between the k-points, spin-polarised): 6.8 min on 4 vCPUs (Intel Xeon)."]}}